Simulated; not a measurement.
{"formula": "Sr2RhInN", "space_group": "P4/mmm", "property": "electric field gradients and quadrupole couplings", "method": {"name": "r²SCAN", "program": "dft", "known_error": "In our tests on 74 crystals, 83 quadrupole couplings of various elements lay typically 10% from the measured ones, and within 25% four times in five, though small ones can be far off."}, "notes": ["The gradients are for atoms at rest. Vzz is the tensor's principal value of largest size. A coupling is the size of eQVzz/h, for the isotope's tabulated quadrupole moment Q (Stone, IAEA, INDC(NDS)-0833, 2021).", "Spin–orbit coupling is left out, which can move the gradients at and beside In. In our tests it moved some heavy elements' by next to nothing, and Bi's in Bi₂Se₃ by over half."], "caution": "Some of these results are doubtful; see the notes after them.", "values": {"sites": {"Sr": {"Vzz_1e21_V_per_m2": -7.31, "asymmetry": 0.43, "isotope": "87Sr", "quadrupole_coupling_size_MHz": 53.9, "highest_NQR_line_MHz": 8.85}, "Rh": {"Vzz_1e21_V_per_m2": -10.8, "asymmetry": 0.0}, "In": {"Vzz_1e21_V_per_m2": -4.03, "asymmetry": 0.0, "Vzz_axis": "along c", "isotope": "115In", "quadrupole_coupling_size_MHz": 75.3, "highest_NQR_line_MHz": 12.5}, "N": {"Vzz_1e21_V_per_m2": -3.97, "asymmetry": 0.0, "isotope": "14N", "quadrupole_coupling_size_MHz": 1.96, "highest_NQR_line_MHz": 1.47}}}, "structure": {"cell": {"a": 5.532, "c": 3.809}, "sites": [["Sr", "2e", 0, 0.5, 0.5], ["Rh", "1a", 0, 0, 0], ["In", "1c", 0.5, 0.5, 0], ["N", "1b", 0, 0, 0.5]], "relaxed_in": "r²SCAN", "starting_structure": "a calculated one from the Alexandria database"}, "ground_state": {"method": "r²SCAN", "program": "dft", "energy_above_hull_meV_per_atom": 111, "magnetic_order": "none"}, "notes_on_the_results": {"notes": ["By Löwdin's projections, In's p orbital along the axis of Vzz holds 0.69 electrons, and the two across it 0.68 each on average. These counts move charge from anions to cations, so they compare only between sites with like neighbours, and to about 0.03 electron. In our tests an imbalance of under 0.2 electron followed the gradient poorly.", "At Sr, Rh and N, a coarser mesh of k-points may change the gradient by up to a quarter, or by 0.04 × 10²¹ V/m² where it is small."]}, "run_times": {"this_property": ["r²SCAN single point with electric field gradients, 2 runs (5 atoms): 21 s (1,536 k-points) and 32 s (3,388 k-points) on 4 vCPUs (AMD EPYC).", "r²SCAN single point (5 atoms, 784 k-points): 15 s on 4 vCPUs (AMD EPYC).", "Together these used 4.5 vCPU-minutes."]}}